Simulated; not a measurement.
{"formula": "VFeBeGa", "space_group": "F-43m", "property": "optical response and colour of a metal", "method": {"name": "r²SCAN", "program": "dft", "known_error": "In our tests on 21 metals, its reflectance near 633 nm missed the measured one by 4 percentage points in the median, but by 19 to 28 in copper, TiN and AuAl₂, and in an earlier test by 38 in VN."}, "notes": ["The spectrum is that of independent particles, without local fields or spin–orbit coupling. The free electrons' damping isn't calculated, but taken as 0.1 eV. The transitions between bands are smeared by 0.1 eV, and their lifetimes, which would smooth peaks and dips, are left out.", "A reflectance is a flat surface's at normal incidence, and the colour is that of its mirror reflection in daylight. They and ε are means over polarisations. The film is free-standing and has that mean ε, and the sunlight is AM1.5G. The sphere is far smaller than the wavelength, and a value for a range is a mean over photon energy. The dip is the lowest clear local minimum from 390 to 750 nm, and its place is only rough.", "These are the figures of the magnetic order that is given, and can change much with that order. The plasma energy and colour can be far off if the moments are false. Its magnetic order, with its orbitals, has less symmetry than the structure, and so adds to any difference between polarisations. Domains, or warmth, would average that part out.", "The remaining notes are on the crystal's structure and ground state.", "r²SCAN puts the magnetic metals Cr, Fe and Co too low in energy beside many of their compounds, so one that has been made can seem unstable, most of all where that element is among its competing phases.", "r²SCAN can give a metal moments that are too large, or that the real one lacks, and can choose the wrong order."], "caution": "The crystal's structure or ground state is in some doubt; see the notes after the results.", "structure": {"cell": {"a": 5.647}, "sites": [["V", "4a", 0, 0, 0], ["Fe", "4c", 0.25, 0.25, 0.25], ["Be", "4d", 0.75, 0.75, 0.75], ["Ga", "4b", 0.5, 0.5, 0.5]], "relaxed_in": "r²SCAN", "starting_structure": "a calculated one from the Open Quantum Materials Database"}, "values": {"unscreened_plasma_energy_of_free_electrons_eV": null, "lowest_plasmon_eV": null, "interband_onset_eV": null, "reflectance_percent": {"450 nm": 52, "550 nm": 54, "633 nm": 51, "650 nm": 52}, "permittivity_at_633_nm": {"ε1": 7.3, "ε2": 22}, "dip_in_reflectance": {"wavelength_nm": 480, "reflectance_percent": 51}, "interband_ε2": {"0.5 eV": 39, "0.75 eV": 35, "1 eV": 42, "1.25 eV": 52, "1.5 eV": 39, "2 eV": 23, "3 eV": 22, "5 eV": 9.6}, "colour_CIELAB": {"L*": 78, "a*": -1, "b*": 1, "C*": 2}, "sunlight_absorbed_by_an_opaque_piece_percent": 42, "daylight_through_a_10_nm_film_percent": 18, "width_of_hyperbolic_range_eV": null, "absorption_of_a_small_sphere_in_water_um2_per_um3": {"400 to 700 nm": 11, "700 to 1350 nm": 3.5}, "mean_interband_ε2_from_800_to_2500_nm": 43}, "ground_state": {"method": "r²SCAN", "program": "dft", "energy_above_hull_meV_per_atom": 129, "magnetic_order": "antiferromagnetic"}, "notes_on_the_results": {"notes": ["In this method it is a semimetal, whose few free carriers depend on how the Fermi level is smeared. Their plasma energy comes out about 1.2 eV (1.4 at 36° from b, 1.4 at 41° from c and 0.6 at 55° from c), which is too rough to count as a value, and the plasmon gets none either.", "Up to 8 eV, the mean ε₂ of the transitions between bands has a local peak of 56 at 1.3 eV. It is already over 1 at 0.3 eV, the lowest energy that is looked at, so no onset is given.", "At 633 nm, depending on the polarisation, the reflectance runs from 51 to 53%, a contrast of 2 points.", "The absorption of a small sphere of it in water has no strong, clear peak between 0.5 and 5 eV, but rises to 53 μm² per μm³ by 5 eV. The sphere's plasmon needs ε₁ near −3.5 and a small ε₂.", "From 6.83 eV to 7.04 eV, ε₁ is negative for one polarisation and positive for another, and that is the widest of several such stretches. But to count as hyperbolic it has to be larger in size than ε₂ in both, and no such range is 0.05 eV wide. Within that stretch it comes nearest at 7.01 eV, where ε is −0.26 + 8.2i at 55° from c and 0.22 + 8.3i at 35° from b.", "The order of its spins splits polarisations that the structure makes alike, so its contrast between polarisations and any hyperbolic range may owe something to that order, and aren't given as values.", "The remaining notes are on the crystal's structure and ground state.", "In its magnetic order, a distortion strains the crystal by up to 0.3% and shifts atoms by up to 0.01 Å, which is averaged out in the structure that is given."]}, "run_times": {"this_property": ["r²SCAN single point with independent-particle optics (8 atoms, 2,916 k-points, 95 bands, k·p interpolation between the k-points, spin-polarised): 80 s on 16 vCPUs (Intel Xeon)."]}}